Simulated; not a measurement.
{"formula": "K3V2Cl7", "space_group": "I4/mmm", "property": "relaxed structure and formation energy", "method": {"name": "r²SCAN+U+rVV10 (U = 1 eV on V)", "program": "dft", "known_error": "On oxides and halides with a U in our tests, it missed measured formation enthalpies by 0.03 eV per atom and volumes by 2% on average. Its competing phases and elements may have used any of our builds. Put on one zero, their energies agreed within 0.13 meV per atom in nine of ten, but about one magnetic run in fifty ended in another state."}, "notes": ["A learned potential took the relaxation's first steps, and DFT finished it. No distortion of lower symmetry was looked for, except any that an order of spins or orbitals brings, so the crystal may be unstable against one.", "The hull is built from a list of measured and predicted phases of these elements, in the same method. Most of those were relaxed by a learned potential and then loosely by DFT, which in a few left the potential's cell as it was.", "The energies of the metals with a U, and of O₂, F₂ and Cl₂, each have a shift that is fitted to measured formation enthalpies.", "A label such as K1 counts that element's sites, in the structure's order.", "The formation energy is relative to bcc K, V's fitted energy and Cl₂'s fitted energy.", "Our list of phases has no other structure of this formula, so none was compared.", "Its gap is called direct or indirect in the zone of the magnetic cell, which is twice as large as the crystal's primitive cell and folds its bands.", "In our tests on five chlorides and bromides, the gap in r²SCAN with a U was up to 1.5 eV too narrow.", "r²SCAN+U+rVV10 can choose the wrong magnetic order, or give one to a crystal that really has none."], "values": {"formation_energy_eV_per_atom": -1.926, "energy_above_hull_meV_per_atom": 29, "band_gap_eV": 2.9, "gap_is_direct": true, "least_direct_gap_eV": 2.9, "density_g_per_cm3": 2.54, "volume_Å3_per_atom": 25.43, "magnetic_order": "antiferromagnetic", "kind_of_order_is_decided_in_this_method": true, "net_moment_μB_per_formula_unit": 0.0, "dimensions_of_bonding": 3, "is_polar": false, "nearest_neighbours_Å": {"V–Cl": 2.46, "K–Cl": 3.06}, "neighbours": {"K1": "12 Cl (8 at 3.45 and 4 at 3.48 Å) [KCl₁₂ cuboctahedron]", "K2": "9 Cl (1 at 3.06, 4 at 3.27 and 4 at 3.50 Å)", "V": "6 Cl (4 at 2.46, 1 at 2.47 and 1 at 2.51 Å) [VCl₆ octahedron]", "Cl1": "2 V at 2.51 Å (180° apart) and 4 K at 3.48 Å", "Cl2": "1 V at 2.47 Å and 5 K (1 at 3.06 and 4 at 3.50 Å)", "Cl3": "2 V at 2.46 Å (176° apart) and 4 K (2 at 3.27 and 2 at 3.45 Å)"}, "lowest_mixture_of_other_formulas": [{"formula": "KVCl3", "space_group": "Pnma", "share_of_atoms": 0.694, "formation_energy_eV_per_atom": -1.897, "structure_is_by_analogy": true}, {"formula": "K4VCl6", "space_group": "R-3c", "share_of_atoms": 0.306, "formation_energy_eV_per_atom": -2.089, "structure_is_by_analogy": true}], "energy_above_that_mixture_meV_per_atom": 29}, "structure": {"cell": {"a": 4.918, "c": 25.226}, "sites": [["K", "2a", 0, 0, 0], ["K", "4e", 0, 0, 0.1815], ["V", "4e", 0, 0, 0.4006], ["Cl", "2b", 0, 0, 0.5], ["Cl", "4e", 0, 0, 0.3028], ["Cl", "8g", 0, 0.5, 0.0961]], "relaxed_in": "r²SCAN+U+rVV10 (U = 1 eV on V)", "before_relaxation": {"source": "a calculated one from the Alexandria database", "space_group": "I4/mmm", "cell": {"a": 4.969, "c": 25.54}, "sites": [["K", "2a", 0, 0, 0], ["K", "4e", 0, 0, 0.1811], ["V", "4e", 0, 0, 0.3999], ["Cl", "2b", 0, 0, 0.5], ["Cl", "4e", 0, 0, 0.3041], ["Cl", "8g", 0, 0.5, 0.0948]]}}, "notes_on_the_results": {"notes": ["Through its 6 Cl, V shares corners with 5 V (V–Cl–V 176 to 180°). That count leaves out K.", "The relaxed crystal is itself among the listed phases, one built by analogy.", "Occupations of the d shells' natural orbitals, out of 1 for each spin, with U = 1 eV on V: V, majority 0.99 × 3, 0.16, 0.15 and minority 0.13, 0.12, 0.04 × 3."]}, "run_times": {"relaxation_and_ground_state": ["The learned potential PET-OMat, first guess at the structure, which DFT may not use (12 atoms): 9 s on 4 vCPUs (AMD EPYC).", "r²SCAN+U+rVV10 single point, 10 runs (spin-polarised): from 15 s (12 atoms, 25 k-points, light settings) to 64 s (12 atoms, 128 k-points) on 4 vCPUs (Intel Xeon), summing to 6.2 min.", "r²SCAN+U+rVV10 single point, 3 runs (24 atoms, spin-polarised): from 20 s (32 k-points, light settings) to 39 s (72 k-points) on 16 vCPUs (Intel Xeon), summing to 84 s.", "r²SCAN+U+rVV10 relaxation, 2 runs (spin-polarised): 12 s (12 atoms, 49 k-points, 5 steps) and 16 s (24 atoms, 24 k-points, 4 steps) on 16 vCPUs (Intel Xeon).", "r²SCAN+U+rVV10 single point (12 atoms, 25 k-points, light settings): 35 s on 4 vCPUs (Intel Xeon).", "r²SCAN+U+rVV10 single point with band energies, 2 runs (24 atoms, 72 k-points, spin-polarised): 46 s (bands at 25 k-points) and 51 s (bands at 40 k-points) on 16 vCPUs (Intel Xeon).", "Together these used 84 vCPU-minutes."]}}